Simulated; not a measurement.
{"property": "binding energies and charge levels of a defect pair", "host": "β-Ga₂O₃", "formula": "Ga2O3", "space_group": "C2/m", "defect": "Cl on a site of O next to F on a site of O", "symbol": "Cl_O–F_O", "method": "The defects' values and the gaps are calculated by DFT, and not measured. The main ones are the hybrid HSE06's, with PBE0's and r²SCAN's beside them where those were obtained. The program is the DFT code, a plane-wave PAW code, at 420 eV, with one mean-value k-point in each supercell. In every functional the cell is held at r²SCAN's lattice, and the host's sites and the distances between them are r²SCAN's. At each charge r²SCAN relaxed many starts in the small cell (sites, bonds made or broken, spins and random moves), and the best of those in the main cell. HSE06 then relaxed the best few at the charges that might be stable, with further starts where a carrier might settle on one atom. PBE0, whose gap is wider, relaxed HSE06's lowest states again. Charged cells have Kumagai and Oba's correction (Phys. Rev. B 89, 195205), by our own code, with the static permittivity. Band edges are the perfect crystal's in the same functional, a hybrid's from a coarse mesh plus r²SCAN's change to a fine one, and they aren't shifted to the measured gap. As a check of the size, r²SCAN's lowest structures were relaxed again in the large cell. There is no spin–orbit coupling, dispersion term or vibrational energy. Each run's spin is collinear and fixed. Open shells with no net spin were tried only on dangling bonds in a covalent crystal, or where some moments had turned over by themselves. Holes on separate anions were mostly tried only with parallel spins, so their net spin is undecided.", "known_error": "Against 60 measured levels of pairs, most of them in Si and none a deep one in an oxide, this method's HSE06 missed by 0.09 eV on average and by at most 0.42, so close levels or spins may be in the wrong order, and 14 of the 60 came out metastable or at or beyond a band's edge. Against 18 measured binding energies HSE06 missed by 0.21 eV on average and by at most 0.74, nearly always binding too strongly. Other functionals' values weren't checked against measurements. Levels in wide-gap oxides and nitrides are probably less sure, since they move with the share of exact exchange. The large cell moved about 95% of r²SCAN's levels and bindings by 0.09 eV or less, though it tends to move a layered host's further. Searching 61 defects again, with three times the random moves, found a lower state in HSE06 for 5 of them, by 0.2 to 0.5 eV, and at 7 of 183 stable charges.", "definitions": "The two parts are nearest neighbours of their kinds of site, and an interstitial lies beside its partner or on an atom beside it. A binding energy is the separate parts' energy less the pair's, so it's positive where they attract. At a fixed charge the parts share it in the cheapest way that their counted states allow, which may leave a hole (h⁺) or an electron (e⁻) to the crystal. At a given Fermi level each has its own stable charge, and electrons come and go at that level. A neutral defect is the lowest of its neutral state and its charged ones with their carriers given to the crystal, at the band's edge or self-trapped. Each charge has the lowest sites, shape and spin that were found for it, so a level may join states on unlike sites. Levels are thermodynamic. Stable charges, structures and unlabelled values are HSE06's. A level at or just beyond an edge is of a localised state, and may lie inside the real gap, above all where HSE06's is too narrow. Another functional's values are for the same charges, from its own valence band, and may lie outside its own gap. They're left out where no such state was obtained in it, or its lowest isn't counted. A state isn't counted if a carrier has over 30% of its weight spread on the far half of the atoms, so shallow, hydrogen-like levels are missing, and such a donor or acceptor shows as charged across the gap. Nor is one in which the host breaks down at an extreme charge, by joining its anions with more holes than the parts bring or by further atoms leaving their sites, though most that have a milder charge's shape do count, as do most pairs with v_O at +2. Such states weren't searched in full. A state's energy is its cell's less the perfect cell's, with its electrons exchanged at the valence band's top and no reservoir for its atoms. Its nearest atoms are in Å from its middle. An atom's moment is the spin in its share of the cell, which can be a neighbour's dangling bond's. A small v is a vacancy.", "notes_with_values_in_HSE06_unless_they_name_another_method": ["Some of these results are doubtful; see the notes after them."], "band_gap_eV": {"HSE06": 4.18, "PBE0": 4.9, "r2SCAN": 3.03}, "binding_energies": {"at_fixed_charge": [{"reaction": "Cl_O(+1) + F_O(+1) → Cl_O–F_O(+2)", "binding_eV": {"HSE06": -0.22, "PBE0": -0.22, "r2SCAN": -0.22, "r2SCAN_in_the_large_cell": -0.21}}], "by_fermi_level_in_HSE06": [{"fermi_level": "the host's own trapped hole's", "reaction": "Cl_O(+1) + F_O(+1) → Cl_O–F_O(+2)", "binding_eV": {"HSE06": -0.22}}, {"fermi_level": "mid-gap", "reaction": "Cl_O(+1) + F_O(+1) → Cl_O–F_O(+2)", "binding_eV": {"HSE06": -0.22}}, {"fermi_level": "the conduction band's bottom", "reaction": "Cl_O(+1) + F_O(+1) → Cl_O–F_O(+2)", "binding_eV": {"HSE06": -0.22}}], "between_neutral_defects_in_HSE06": {"binding_eV": {"HSE06": -0.22}, "with_their_carriers_in_the_crystal": ["Cl_O–F_O(+2)", "Cl_O(+1)", "F_O(+1)"]}, "further_apart_in_r2SCAN": {"charge": 2, "about": "Some pairings beyond nearest neighbours, on the nearest pair's kinds of site, each relaxed once at its spin, with no search. A negative energy means that it's bound more strongly.", "pairings": [{"sites_apart_Å": 3.92, "energy_above_the_nearest_pair_eV": {"r2SCAN": 0.09}}]}}, "stable_charges_in_HSE06": [2], "charge_transition_levels": [], "levels_at_or_just_beyond_an_edge_in_HSE06": [{"transition": "(+2/0)", "above_valence_band_eV": {"HSE06": 4.3, "PBE0": 4.7, "r2SCAN": 3.38, "r2SCAN_in_the_large_cell": 3.37}, "below_conduction_band_in_HSE06_eV": -0.12, "below_conduction_band_in_PBE0_eV": 0.21}], "parts_alone": {"Cl_O": {"stable_charges_in_HSE06": [1], "charge_transition_levels": []}, "F_O": {"stable_charges_in_HSE06": [1], "charge_transition_levels": []}}, "states": [{"method": "HSE06", "charge": 2, "stable_for_fermi_levels_eV": [0.0, 4.18], "net_spin_μB": 0, "structure": "One Cl lies 0.40 Å from a 3-fold site of O, with 3 Ga at 2.28 to 2.42 Å, 1 F at 2.80 Å and 4 O at 2.85 to 2.89 Å. One F lies on a 3-fold site of O, with 3 Ga at 1.94 to 2.23 Å. Those two atoms are 2.80 Å apart.", "energy_eV": {"HSE06": -759.679}, "of_which_Kumagai_Oba_correction_eV": 0.702, "nearest_atoms": ["Cl -1.08 0.77 0.45", "F 1.08 -0.77 -0.45", "Ga 1.53 -0.74 1.43", "Ga 1.39 -2.35 -1.83", "Ga 1.43 0.91 -1.88", "Ga -2.06 0.80 -1.60", "Ga -1.84 -0.88 2.02", "Ga -1.82 2.47 2.01", "O 1.54 -0.72 -3.07"], "next_state_found": {"method": "HSE06", "higher_by_eV": {"HSE06": 0.11}, "net_spin_μB": 0, "structure": "One Cl lies 0.34 Å from a 3-fold site of O, with 3 Ga at 2.28 to 2.41 Å and 5 O at 2.82 to 2.91 Å. One F lies on a 3-fold site of O, with 3 Ga at 1.92 to 2.25 Å. Those two atoms are 3.06 Å apart."}}, {"method": "HSE06", "charge": 1, "stable_for_fermi_levels_eV": null, "net_spin_μB": 1, "structure": "One Ga lies between the sites, with 3 O at 1.80 to 2.01 Å, 1 Ga at 2.58 Å and 1 Cl at 2.67 Å. One Cl lies 0.33 Å from a 3-fold site of O, with 3 Ga at 2.20 to 2.67 Å and 1 O at 2.85 Å. One F lies on a 3-fold site of O, with 2 Ga at 1.91 to 1.94 Å. A 4-fold site of Ga is empty, 1.21 Å from the Ga, 1.51 Å from the Cl and 2.09 Å from the F. Its largest moments, in μB, are 0.34 on Ga and 0.14 on Ga.", "energy_eV": {"HSE06": -754.657}, "of_which_Kumagai_Oba_correction_eV": 0.205}, {"method": "HSE06", "charge": 0, "stable_for_fermi_levels_eV": null, "net_spin_μB": 0, "structure": "One Ga lies between the sites, with 3 O at 1.84 to 2.16 Å, 1 Ga at 2.32 Å and 1 Cl at 2.65 Å. One Cl lies 0.32 Å from a 3-fold site of O, with 3 Ga at 2.20 to 2.65 Å and 1 O at 2.85 Å. One F lies 0.48 Å from a 3-fold site of O, with 2 Ga at 1.80 to 2.07 Å. A 4-fold site of Ga is empty, 1.15 Å from the Ga, 1.52 Å from the Cl and 2.20 Å from the F.", "energy_eV": {"HSE06": -751.075}, "of_which_Kumagai_Oba_correction_eV": 0}], "search": {"charges_tried": [-2, -1, 0, 1, 2, 3, 4], "r2SCAN_relaxations_in_the_small_cell": 484, "r2SCAN_relaxations_in_the_main_cell": 31, "HSE06_relaxations": 6}, "host_crystal": {"lattice": "relaxed in r²SCAN", "primitive_cell_Å": ["0.0000 3.0389 0.0000", "-1.3883 0.0000 5.6397", "6.1273 -1.5195 0.0024"], "atoms_Å": ["Ga 0.7000 0.0000 1.6630", "Ga 4.0390 1.5195 3.9792", "Ga 3.9246 0.0000 1.0480", "Ga 0.8144 1.5195 4.5941", "O 1.1667 0.0000 3.4363", "O 3.5723 1.5195 2.2059", "O 2.0360 0.0000 0.3591", "O 2.7030 1.5195 5.2830", "O 5.0319 0.0000 4.2674", "O -0.2929 1.5195 1.3748"], "static_permittivity_in_r2SCAN_xx_yy_zz": [10.2, 10.4, 12.2], "supercells": {"small": {"atoms": 80, "nearest_image_Å": 9.5}, "main": {"atoms": 170, "nearest_image_Å": 12.6, "matrix": [[-2, -2, -1], [-4, 1, 0], [1, -1, -2]], "k_point": [0.23, -0.188, -0.083]}, "large": {"atoms": 340, "nearest_image_Å": 16.3}}}, "notes_on_the_results": {"notes_with_values_in_HSE06_unless_they_name_another_method": ["Cl_O–F_O(0) has more of the host's atoms off their sites than at +2, so its further carriers may be held by the rearranged host as much as by the defect.", "In HSE06 the host traps a hole by itself, 0.24 eV from the band's edge, so a further one that a defect holds no more than 0.05 eV deeper isn't counted."]}, "run_times": ["search of many r²SCAN relaxations, four at a time, in the small cell, 11 runs (80 atoms): 786 to 2,400 s each on 16 vCPUs (AMD EPYC).", "r²SCAN relaxation, in the main cell, 33 runs: 52 to 290 s each on 8 vCPUs (AMD EPYC, Intel Xeon).", "HSE06 band edges, in the primitive cell (10 atoms): 16 s on 32 vCPUs (AMD EPYC).", "r²SCAN band edges, in the primitive cell, 2 runs (10 atoms): 4 to 44 s each on 32 vCPUs (AMD EPYC).", "HSE06 relaxation, in the main cell, 7 runs: 7 to 12 s each on one H100.", "r²SCAN relaxation, in the large cell: 58 s on 32 vCPUs (AMD EPYC).", "r²SCAN relaxation, in the large cell, 2 runs: 7 s each on one H100.", "PBE0 relaxation, in the main cell, 3 runs: 6 to 7 s each on one H100.", "PBE0 band edges, in the primitive cell (10 atoms): 13 s on 32 vCPUs (AMD EPYC)."]}